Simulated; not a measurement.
{"formula": "CaNi2O4", "space_group": "Pbcm", "property": "effective masses", "method": {"name": "r²SCAN+U without spin–orbit coupling or phonons, as the bare bands' conductivity masses, averaged over each edge's carriers at 300 K", "program": "The DFT code and BoltzTraP2 26.3.1", "known_error": "We have no test on magnets, whose masses depend strongly on the functional and the U."}, "notes": ["A carrier's mass is the harmonic mean over directions.", "The distance to the next band is the least at one k-point, among the states within 0.1 eV of the edge.", "A density-of-states mass is that of one band with both spins which would hold as many carriers.", "The moments are held in their order, which a real crystal may have lost at 300 K. Another order, even of nearly the same energy, can halve or double a heavy mass.", "These masses can depend strongly on the U, and with the same U two codes differed by a quarter in one of our tests. Real carriers in such a crystal may hop as small polarons, which are left out.", "Coordinates of k are in the reciprocal axes of the conventional cell.", "The remaining notes are on the crystal's structure and ground state.", "In our tests on oxides, the gap in r²SCAN with a U missed measured ones by 0.5 eV on average, and was about as often too wide as too narrow.", "r²SCAN+U can choose the wrong magnetic order, or give one to a crystal that really has none."], "caution": "Some of these results are doubtful; see the notes after them.", "structure": {"cell": {"a": 3.079, "b": 9.678, "c": 9.485}, "sites": [["Ca", "4d", 0.2094, 0.1465, 0.25], ["Ni", "8e", 0.269, 0.6091, 0.5691], ["O", "4c", 0.1241, 0.25, 0], ["O", "4d", 0.2899, 0.8139, 0.25], ["O", "8e", 0.2793, 0.5205, 0.1063]], "relaxed_in": "r²SCAN+U (U = 2.4 eV on Ni)", "starting_structure": "a calculated one from the Materials Project"}, "values": {"electron_mass_mₑ": 0.98, "electron_masses_by_direction_mₑ": {"along c": 0.78, "along a": 1.0, "along b": 1.3}, "electron_density_of_states_mass_mₑ": 0.93, "effective_density_of_conduction_states_at_300_K_per_cm3": 2.3e+19, "conduction_bottom_at": "near k = (0.2, 0, 0)", "distance_to_the_next_conduction_band_of_its_spin_eV": 0.27, "distance_to_the_conduction_bottom_of_the_other_spin_eV": 1.67, "hole_mass_mₑ": 1.5, "hole_masses_by_direction_mₑ": {"along a": 0.83, "along b": 1.7, "along c": 4.8}, "hole_density_of_states_mass_mₑ": 1.1, "effective_density_of_valence_states_at_300_K_per_cm3": 2.7e+19, "valence_top_at": "Γ", "distance_to_the_next_valence_band_of_its_spin_eV": 0.01, "distance_to_the_valence_top_of_the_other_spin_eV": 0.29}, "ground_state": {"method": "r²SCAN+U", "program": "dft", "energy_above_hull_meV_per_atom": 29, "magnetic_order": "ferromagnetic"}, "notes_on_the_results": {"notes": ["The gap of these bands, 0.23 eV, is well under HSE06's, 1.61, but HSE06 can overstate the gaps of such compounds, so either may be the nearer.", "The real crystal may be a metal, without these band edges.", "The remaining notes are on the crystal's structure and ground state.", "Another structure of this formula, one from the Materials Project in space group Pnma, lies 19 meV per atom below the crystal."]}, "run_times": {"this_property": ["r²SCAN+U single point with band energies, 8 runs (28 atoms, 128 k-points, spin-polarised): from 24 s (bands at 4 k-points) to 94 s (bands at 225 k-points) on 16 vCPUs (AMD EPYC), summing to 9.1 min.", "BoltzTraP2, band interpolation and Boltzmann transport (28 atoms, 14 bands, 488 irreducible k-points): 13 s on 4 vCPUs (AMD EPYC).", "Together these used 2.4 vCPU-hours."]}}